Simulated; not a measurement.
{"step": "CCHCHO* → CCHCO* + H*", "face": "Cu(111)", "about": "Part of a network of reactions for the thermal atomic layer deposition of Cu on itself. The slab was cut from the crystal at rev-vdW-DF2's lattice (a = 3.608 Å), and is 6.2 Å thick, with its lowest 50% of atoms held. In rev-vdW-DF2's tests of this slab with Cl, CO and an adatom, a finer k-mesh than the energies' moved an energy of adsorption by up to 0.02 eV (1.4%), a wider cell (where the site was the same) by 0.03 eV (2.2%), and more held layers by 0.04 eV (3.0%), where the percentages are of those energies' mean size.", "method": "Plane-wave PAW DFT in our DFT code. rev-vdW-DF2 made the structures and vibrations, from starts that learned potentials proposed, and r²SCAN+rVV10, optB88-vdW and RPBE are single points on those structures. optB88-vdW is close kin to rev-vdW-DF2, so their agreement shows little, and RPBE has no dispersion, so it binds large fragments too weakly. A star marks what is adsorbed. Each fragment is alone in its cell on a clean face, where a film that grows is crowded and rough. Energies are electronic, with no zero-point energy unless they say so. The slab is Cu64, with its lowest 32 atoms held, in a cell of 0.90 nm² by 22.5 Å, with a dipole correction. Its k-mesh is 2×2 shifted for structures and 4×4 shifted for energies, which are extrapolated from a Gaussian smearing of 0.2 eV. Each energy had a search for lower electronic states. rev-vdW-DF2's also tested for a magnet, and the other methods have spin only where it found one. Wavenumbers are with the slab held still, so by the reduced mass the stretch of a bond to one of its atoms is too low, by up to about half where that atom is much the lighter. Reactants and products are each at their lowest found, and apart, from runs that aren't among those timed here. Atoms count as bonded within 1.22 times the sum of their covalent radii plus 0.1 Å, and hollows of different stacking aren't told apart.", "search": "The learned potential PET-MAD began 18 scans and 40 guesses with the bonds half made, and refined the lowest, which it also tried at 24 other places. Another learned potential climbed from 32 copies of the lowest tops. DFT tried 2 of the lowest paths, and a lower one may exist. Moves between sites and conformers are taken to be faster than the step. One calculator jumped between all these structures, which is the likely cause of any warning on its trajectory's energy.", "known_errors": ["Against 15 barriers of small molecules on Ru, Rh, Ir and NiAl, derived from measurements (three are those of functionals that match molecular beams, one of them RPBE), the mean absolute error was 0.41 eV (46% of the mean size) in rev-vdW-DF2, 0.50 (55%) in r²SCAN+rVV10, 0.35 (39%) in optB88-vdW and 0.16 (18%) in RPBE. On average rev-vdW-DF2 put the 7 from the gas 0.56 eV (77%) too low, the 5 splittings on the surface 0.29 eV (31%) too low and the 3 recombinations 0.28 eV (22%) too high. In rev-vdW-DF2, 29 differences between them of over 0.2 eV (0.87 on average) were 58% off, and 86% had the right sign. So rev-vdW-DF2 missed our pass mark (0.2 eV and 25%, with differences under 50% off and 85% right in sign). RPBE met it. Trends between faces are barely tested. No measured case had a halogen, a precursor or a large ligand, or was on Mo or a silicide.", "A random 162 steps were searched again on PET-MAD alone, about three times as hard and from another seed. In rev-vdW-DF2 its top was over 0.1 eV lower (about 14% of a typical barrier) in 24, and that much higher in 11. Only 10 of the lower ones were converged saddles that lead to the products, and those were at most 0.5 eV lower.", "As a test of the program alone, VASP made r²SCAN+rVV10 single points on the same structures for 1099 steps of smaller fragments without spin. Its barriers differed from our DFT code's by a mean 0.004 eV (0.6% of their mean size), and by at most 0.03."], "outcome": "The top is a saddle that was converged on DFT's forces, with a negative curvature along its mode. DFT relaxations from its two sides gave the structures before and after it. Those could stop at 0.05 eV/Å, so either may be a shelf and no true minimum.", "top_above_the_reactants_eV": {"rev-vdW-DF2": 1.15, "r²SCAN+rVV10": 1.1, "optB88-vdW": 1.25, "RPBE": 1.24, "range": "0.15 eV, 13% of their mean size (0.15 eV without RPBE)"}, "reaction_energy_eV": {"rev-vdW-DF2": 0.82, "r²SCAN+rVV10": 0.83, "optB88-vdW": 0.87, "RPBE": 0.63, "range": "0.24 eV, 30% of their mean size (0.05 eV without RPBE)", "signs": "agree"}, "rates": {"about": "By transition-state theory, at kT/h over the highest in free energy of the top and the two sides, with no tunnelling, diffusion or count of equivalent paths. Where two fragments meet, a constant is per site, and is to be multiplied by both coverages. The adsorbate's atoms vibrate harmonically on a rigid slab, with imaginary modes and those under 50 cm⁻¹ raised to that, which understates the entropy of what is loosely bound.", "°C": [200, 300, 400], "forward": {"rev-vdW-DF2_zero_point_change_to_the_top_eV": -0.2, "rev-vdW-DF2_prefactor_over_the_top_at_300_°C_per_s": "8.8e+12", "log10_rate_constant_per_s": {"rev-vdW-DF2": [2.8, 4.6, 5.9], "r²SCAN+rVV10": [3.3, 5.0, 6.3], "optB88-vdW": [1.7, 3.7, 5.1], "RPBE": [1.7, 3.8, 5.2], "range": [1.6, 1.3, 1.2], "range_without_RPBE": [1.6, 1.3, 1.2]}}, "backward": {"rev-vdW-DF2_zero_point_change_to_the_top_eV": -0.05, "rev-vdW-DF2_prefactor_over_the_top_at_300_°C_per_s": "1.3e+12", "log10_rate_constant_per_s": {"rev-vdW-DF2": [9.1, 9.7, 10.1], "r²SCAN+rVV10": [9.7, 10.2, 10.5], "optB88-vdW": [8.6, 9.2, 9.7], "RPBE": [6.1, 7.2, 8.0], "range": [3.6, 3.0, 2.5], "range_without_RPBE": [1.1, 1.0, 0.8]}}}, "in_rev-vdW-DF2": {"apart": {"CCHCHO*": "C to 3 Cu; O to 1 Cu", "CCHCO*": "C to 3 Cu", "H*": "H to 3 Cu"}, "along_the_path": {"before": {"eV_against_the_top_on_the_structures_mesh": -0.83, "parting_C4–H5_Å": 1.14, "bonded": "C to 3 Cu"}, "top": {"eV_against_the_top_on_the_structures_mesh": 0.0, "parting_C4–H5_Å": 1.78, "bonded": "C to 3 Cu; C to 1 Cu (×2); H to 2 Cu"}, "after": {"eV_against_the_top_on_the_structures_mesh": -0.09, "parting_C4–H5_Å": 2.34, "bonded": "C to 3 Cu; C to 1 Cu (×2); H to 3 Cu"}}, "at_the_top": {"bonds_to_the_slab_Å": {"C1–Cu(s)": [1.89, 1.96, 2.02], "C2–Cu(s)": [2.25], "C4–Cu(s)": [2.16], "H5–Cu(s)": [1.65, 1.82]}, "own_bonds_Å": {"C1–C2": 1.37, "C2–H3": 1.1, "C2–C4": 1.5, "C4–O6": 1.19}, "bader_charge_e": -0.81, "bader_charges_e": {"C1": -0.48, "C2": -0.09, "H3": 0.09, "C4": 0.89, "H5": -0.16, "O6": -1.06}, "work_function_eV": {"clean": 5.02, "with_it": 5.13}, "d_band_centre_of_the_bonded_atoms_when_clean_eV": -2.44, "largest_move_of_a_slab_atom_Å": 0.16, "wavenumbers_cm-1": "513i 67 139 199 222 317 401 444 454 578 668 745 806 1139 1242 1355 1751 3016", "structure_Å": "C1 0.00 0.00 1.24; C2 0.45 -0.96 2.10; H3 -0.16 -1.44 2.88; C4 1.89 -1.38 2.19; H5 2.68 -0.20 1.12; O6 2.49 -1.87 3.10; Cu(s) -1.35 0.76 0.14; Cu(s) -0.03 -1.58 -0.01; Cu(s) 1.27 0.83 0.01; Cu(s) 2.58 -1.52 0.14; Cu(s) 3.80 0.73 0.03"}}, "run_times": ["a search for a fragment's poses with the learned potential PET-MAD (70 atoms): 565 s on 16 vCPUs (AMD EPYC).", "a search for a step's saddles with the learned potential PET-MAD (70 atoms): 651 s on 16 vCPUs (AMD EPYC).", "rev-vdW-DF2 search for a saddle and its ends in our DFT code, with the learned potential PET-MAD choosing the steps (70 atoms): 557 s on 16 vCPUs (AMD EPYC).", "rev-vdW-DF2 relaxation of a slab in our DFT code (64 atoms): 33 s on 16 vCPUs (AMD EPYC).", "rev-vdW-DF2 single point on a slab in our DFT code, with a search for lower electronic states, 3 runs (64 to 70 atoms): 61 to 339 s each on 16 vCPUs (AMD EPYC, Intel Xeon).", "r²SCAN+rVV10 single point on a slab in our DFT code, with a search for lower electronic states, 2 runs (64 to 70 atoms): 156 to 186 s each on 16 vCPUs (AMD EPYC).", "optB88-vdW single point on a slab in our DFT code, with a search for lower electronic states, 2 runs (64 to 70 atoms): 51 to 97 s each on 16 vCPUs (AMD EPYC).", "RPBE single point on a slab in our DFT code, with a search for lower electronic states, 2 runs (64 to 70 atoms): 42 to 84 s each on 16 vCPUs (AMD EPYC).", "searches for saddles and their ends with a learned potential, and not DFT (70 atoms): 26 s on one shared H100.", "rev-vdW-DF2 force constants of an adsorbate by finite differences in our DFT code (70 atoms): 345 s on 16 vCPUs (AMD EPYC)."]}